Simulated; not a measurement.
{"material": "WP₂ on ZnO(10-10)", "family": "contacts to zinc oxide and gallium oxide", "design": {"semiconductor": "ZnO", "face": "(10-10)", "contact": "WP2"}, "name": "WP₂ on ZnO(10-10)", "semiconductor": "ZnO", "semiconductor_face": "(10-10)", "contact": "WP2", "contact_structure": "relaxed from COD 1537273", "contact_space_group": "Cmc2_1", "spin": "none, so any magnetic order is left out", "terminating_element": null, "segregated_element": null, "method": "Periodic cells of alternating semiconductor and contact, each with two interfaces and its own orientation of the contact, which takes the strain. The learned potential PET-MAD chose each cell's endings and arrangement. Our DFT code then relaxed all but the semiconductor's middle in r²SCAN (PAW, 480 eV). A barrier joins r²SCAN's Fermi level to the bulk's HSE06 band edges through the electrostatic potential in that middle, with spin–orbit coupling in the valence edge. It and the interface energy are means of the cell's two interfaces. The interface energy is against the bulk semiconductor and the strained contact, whose strain energy is the learned potential's, at the chemical potentials given, which are in the middle of any range that is left free, and against the pure element for any added atoms. That with no reservoir has each cell at the potentials that favour it least, of those that the two crystals allow. A relaxation has settled once its forces are under 0.12 eV/Å and the next step promises under 0.03 eV, or once they are under 0.35 eV/Å and two steps have gained under 0.03 eV.", "check_against_measurements": {"summary": "This method failed its comparison with measurements on such contacts. Against published electron barriers of 28 contacts on ZnO and β-Ga₂O₃, it was 0.57 eV off (root mean square), and 0.28 eV too low on average. The difference between two contacts was 0.75 eV off, which is worse than the 0.25 eV of predicting none, as it makes barriers vary with the metal far more than measured ones do. Compounds and interface energies are unchecked. That comparison came before the search was made to favour stoichiometric faces, and a rerun of most of its cases was still worse than predicting none. The calculated gaps of ZnO and β-Ga₂O₃ are only 2.50 and 4.19 eV, against a measured 3.35 (as quoted in Allen's thesis, University of Canterbury, 2008) and 4.88 (as quoted by Mock et al., Physical Review B 96, 245205, 2017), so hole barriers are probably too low. So these values are this method's, and aren't known to be a real contact's.", "properties": {}}, "notes": ["every interface is clean and at 0 K; the search lets the outer 3 to 4 Å of each crystal mix, which for a reactive metal can take up most or all of the contact, as that may be only 11 Å thick", "the search is short and can miss the lowest arrangement, and the barriers have no image lowering or band bending", "the k-mesh is shifted to leave out the zone's centre, so states at a band's very edge aren't sampled; a negative barrier means that the Fermi level lies in the band, and its size is rough", "VASP supplied the band edges' small steps from the k-mesh to the true extrema, and the spin–orbit shift", "in choosing the cells, any more or less O than a stoichiometric face has was priced at whichever end of the semiconductor's range of chemical potentials favours it least"], "caution": "Some of these results are doubtful; see the notes after them.", "electron_barrier_eV": -0.05, "hole_barrier_eV": 2.55, "hse06_band_gap_eV": 2.5, "interface_energy_J_per_m2": 1.07, "interface_energy_with_no_reservoir_J_per_m2": 1.28, "values_are": "means over the cells", "cells_without_a_result": 0, "barrier_standard_error_eV": 0.19, "barrier_standard_error_is": "from the 0.27 eV by which such a contact's cells usually scatter", "chemical_potentials_against_the_elements_eV": {"Zn": -1.64, "O": -1.64, "W": -0.61, "P": -0.3}, "cells": [{"contact_face": "(010)", "contact_strains_percent": [4.7, 1.8], "area_angstrom2": 33.8, "formula": "O36P18W8Zn36", "electron_barrier_eV": -0.04, "hole_barrier_eV": 2.54, "interface_energy_J_per_m2": 1.05, "rough_electron_barriers_at_the_semiconductors_upper_and_lower_faces_from_the_field_in_its_middle_eV": [-0.15, 0.07], "k_mesh": [6, 6, 1], "largest_force_eV_per_angstrom": 0.072, "relaxation_settled": true, "thickest_mixed_layer_angstrom": 0.0, "contact_atoms": 26, "contact_atoms_over_3.6_angstrom_from_the_semiconductors": 14, "structure_from_the_learned_potential": {"lattice_angstrom": [[3.239, 5.226, 0.0], [-3.239, 5.226, 0.0], [-0.531, -1.961, 37.418]], "species": ["P", "P", "W", "W", "P", "P", "P", "P", "Zn", "Zn", "O", "O", "O", "O", "Zn", "Zn", "Zn", "Zn", "O", "O", "O", "O", "Zn", "Zn", "O", "O", "Zn", "Zn", "Zn", "O", "Zn", "O", "Zn", "O", "Zn", "O", "Zn", "O", "Zn", "O", "Zn", "O", "Zn", "O", "Zn", "O", "Zn", "O", "Zn", "O", "Zn", "O", "Zn", "O", "Zn", "O", "Zn", "O", "Zn", "O", "Zn", "Zn", "O", "O", "Zn", "Zn", "O", "O", "O", "O", "Zn", "Zn", "Zn", "Zn", "O", "O", "O", "O", "Zn", "Zn", "P", "P", "W", "W", "P", "P", "P", "P", "W", "W", "P", "P", "P", "P", "W", "W", "P", "P"], "cartesian_positions_angstrom": [[-0.019, 3.844, -15.656], [-0.017, 9.161, -15.639], [1.558, 5.876, -15.412], [-1.59, 5.875, -15.41], [-0.018, 7.459, -14.266], [-0.02, 2.113, -14.244], [-1.179, 4.987, -13.119], [1.142, 4.988, -13.122], [1.623, 2.773, -12.321], [-1.632, 2.769, -12.319], [1.525, 5.998, -11.931], [-1.559, 5.998, -11.928], [-1.628, 3.212, -10.356], [1.622, 3.213, -10.357], [1.616, 5.167, -10.115], [-1.625, 5.167, -10.112], [-0.003, 2.59, -9.386], [-0.004, 7.8, -9.38], [-0.005, 0.618, -9.287], [-0.004, 5.831, -9.267], [-0.001, 3.222, -7.52], [-0.001, 8.453, -7.519], [-0.002, 10.429, -7.403], [-0.002, 5.198, -7.391], [1.619, 5.851, -6.518], [-1.623, 5.851, -6.518], [1.617, 7.832, -6.552], [-1.619, 7.832, -6.551], [1.62, 5.223, -4.641], [1.62, 3.244, -4.692], [-1.62, 5.223, -4.641], [-1.619, 3.244, -4.692], [0.0, 2.62, -3.74], [0.0, 0.64, -3.74], [0.0, 7.846, -3.74], [0.0, 5.866, -3.74], [0.0, 0.008, -1.87], [0.0, 8.479, -1.87], [0.0, 5.233, -1.87], [0.0, 3.253, -1.87], [1.619, 2.62, -0.935], [-1.619, 5.866, -0.935], [-1.619, 2.62, -0.935], [1.619, 5.866, -0.935], [-1.619, 5.233, 0.935], [-1.619, 3.253, 0.935], [1.619, 5.233, 0.935], [1.619, 3.253, 0.935], [0.0, 7.846, 1.87], [0.0, 5.866, 1.87], [0.0, 2.62, 1.87], [0.0, 0.64, 1.87], [0.0, 5.233, 3.74], [0.0, 3.253, 3.74], [0.0, 0.008, 3.74], [0.0, 8.479, 3.74], [-1.62, 2.614, 4.644], [1.62, 5.86, 4.689], [1.619, 2.614, 4.644], [-1.618, 5.86, 4.689], [1.629, 5.216, 6.538], [-1.61, 5.216, 6.538], [1.61, 3.236, 6.531], [-1.629, 3.236, 6.531], [-0.01, 7.816, 7.417], [-0.01, 2.59, 7.416], [0.01, 5.837, 7.504], [0.01, 0.611, 7.504], [-0.044, 3.216, 9.306], [-0.044, 8.442, 9.306], [0.034, 5.186, 9.345], [0.034, 10.412, 9.345], [-1.657, 7.794, 10.177], [1.582, 7.794, 10.177], [-1.584, 5.829, 10.319], [1.655, 5.829, 10.319], [-2.034, 3.383, 11.964], [1.204, 3.383, 11.964], [-1.27, 5.394, 12.187], [1.968, 5.395, 12.187], [1.094, 7.97, 13.427], [1.093, 2.744, 13.427], [-0.559, 6.486, 14.489], [-0.559, 1.26, 14.489], [-2.174, 4.542, 14.704], [1.064, 4.542, 14.704], [1.089, 1.936, 16.26], [1.088, 7.161, 16.26], [-0.546, 3.893, 16.52], [-0.546, 9.121, 16.522], [1.074, 5.465, 17.654], [-2.161, 5.466, 17.654], [-0.548, 8.089, 18.834], [-0.549, 2.848, 18.83], [1.064, 6.507, 19.958], [-2.16, 6.507, 19.958], [-0.549, 4.547, 20.217], [2.691, 4.547, 20.239]]}, "structure_relaxed_in_r2scan": {"lattice_angstrom": [[3.239, 5.226, 0.0], [-3.239, 5.226, 0.0], [-0.554, -2.002, 37.44]], "species": ["P", "P", "W", "W", "P", "P", "P", "P", "Zn", "Zn", "O", "O", "O", "O", "Zn", "Zn", "Zn", "Zn", "O", "O", "O", "O", "Zn", "Zn", "O", "O", "Zn", "Zn", "Zn", "O", "Zn", "O", "Zn", "O", "Zn", "O", "Zn", "O", "Zn", "O", "Zn", "O", "Zn", "O", "Zn", "O", "Zn", "O", "Zn", "O", "Zn", "O", "Zn", "O", "Zn", "O", "Zn", "O", "Zn", "O", "Zn", "Zn", "O", "O", "Zn", "Zn", "O", "O", "O", "O", "Zn", "Zn", "Zn", "Zn", "O", "O", "O", "O", "Zn", "Zn", "P", "P", "W", "W", "P", "P", "P", "P", "W", "W", "P", "P", "P", "P", "W", "W", "P", "P"], "cartesian_positions_angstrom": [[-0.02, 3.882, -15.674], [-0.019, 9.182, -15.669], [1.557, 5.932, -15.43], [-1.594, 5.932, -15.43], [-0.018, 7.505, -14.296], [-0.019, 2.167, -14.246], [-1.172, 4.995, -13.139], [1.136, 4.994, -13.139], [1.636, 2.801, -12.321], [-1.651, 2.798, -12.321], [1.501, 6.024, -11.94], [-1.535, 6.025, -11.94], [-1.63, 3.224, -10.328], [1.626, 3.225, -10.327], [1.615, 5.186, -10.16], [-1.622, 5.185, -10.16], [-0.002, 2.599, -9.39], [-0.002, 7.801, -9.381], [-0.004, 0.624, -9.292], [-0.004, 5.833, -9.261], [-0.001, 3.218, -7.496], [-0.001, 8.453, -7.496], [-0.002, 10.431, -7.434], [-0.002, 5.194, -7.413], [1.62, 5.848, -6.515], [-1.624, 5.848, -6.515], [1.616, 7.826, -6.554], [-1.619, 7.826, -6.554], [1.62, 5.221, -4.655], [1.619, 3.242, -4.679], [-1.62, 5.221, -4.655], [-1.619, 3.242, -4.679], [0.0, 2.62, -3.74], [0.0, 0.64, -3.74], [0.0, 7.846, -3.74], [0.0, 5.866, -3.74], [0.0, 0.008, -1.87], [0.0, 8.479, -1.87], [0.0, 5.233, -1.87], [0.0, 3.253, -1.87], [1.619, 2.62, -0.935], [-1.619, 5.866, -0.935], [-1.619, 2.62, -0.935], [1.619, 5.866, -0.935], [-1.619, 5.233, 0.935], [-1.619, 3.253, 0.935], [1.619, 5.233, 0.935], [1.619, 3.253, 0.935], [0.0, 7.846, 1.87], [0.0, 5.866, 1.87], [0.0, 2.62, 1.87], [0.0, 0.64, 1.87], [0.0, 5.233, 3.74], [0.0, 3.253, 3.74], [0.0, 0.008, 3.74], [0.0, 8.479, 3.74], [-1.62, 2.611, 4.658], [1.621, 5.857, 4.679], [1.619, 2.611, 4.658], [-1.618, 5.857, 4.679], [1.64, 5.206, 6.54], [-1.599, 5.206, 6.541], [1.617, 3.228, 6.531], [-1.622, 3.228, 6.531], [-0.003, 7.808, 7.444], [-0.004, 2.583, 7.444], [0.022, 5.829, 7.486], [0.022, 0.603, 7.486], [-0.029, 3.209, 9.311], [-0.029, 8.435, 9.311], [0.065, 5.18, 9.35], [0.065, 10.406, 9.35], [-1.638, 7.795, 10.228], [1.601, 7.795, 10.228], [-1.554, 5.827, 10.295], [1.684, 5.827, 10.296], [-2.054, 3.415, 11.963], [1.185, 3.415, 11.963], [-1.182, 5.421, 12.186], [2.056, 5.421, 12.187], [1.063, 8.038, 13.434], [1.062, 2.812, 13.434], [-0.597, 6.534, 14.493], [-0.597, 1.308, 14.494], [-2.197, 4.566, 14.714], [1.042, 4.566, 14.714], [1.048, 1.927, 16.255], [1.044, 7.152, 16.255], [-0.577, 3.92, 16.516], [-0.577, 9.147, 16.519], [1.039, 5.478, 17.67], [-2.198, 5.478, 17.67], [-0.572, 8.107, 18.826], [-0.572, 2.866, 18.816], [1.037, 6.528, 19.968], [-2.185, 6.528, 19.968], [-0.572, 4.541, 20.219], [2.666, 4.536, 20.254]]}}, {"contact_face": "(010)", "contact_strains_percent": [4.7, 1.8], "area_angstrom2": 33.8, "formula": "O32P20W8Zn32", "electron_barrier_eV": -0.06, "hole_barrier_eV": 2.56, "interface_energy_J_per_m2": 1.09, "rough_electron_barriers_at_the_semiconductors_upper_and_lower_faces_from_the_field_in_its_middle_eV": [-0.18, 0.06], "k_mesh": [6, 6, 1], "largest_force_eV_per_angstrom": 0.03, "relaxation_settled": true, "thickest_mixed_layer_angstrom": 0.0, "contact_atoms": 28, "contact_atoms_over_3.6_angstrom_from_the_semiconductors": 16, "structure_from_the_learned_potential": {"lattice_angstrom": [[3.239, 5.226, 0.0], [-3.239, 5.226, 0.0], [-3.214, 0.002, 35.684]], "species": ["P", "P", "W", "W", "P", "P", "P", "P", "Zn", "Zn", "O", "O", "O", "O", "Zn", "Zn", "Zn", "Zn", "O", "O", "O", "O", "Zn", "Zn", "O", "O", "Zn", "Zn", "Zn", "O", "Zn", "O", "Zn", "O", "Zn", "O", "Zn", "O", "Zn", "O", "Zn", "O", "Zn", "O", "Zn", "O", "Zn", "O", "Zn", "O", "Zn", "O", "Zn", "O", "Zn", "O", "Zn", "O", "Zn", "O", "O", "O", "Zn", "Zn", "Zn", "Zn", "O", "O", "O", "O", "Zn", "Zn", "P", "P", "P", "P", "W", "W", "P", "P", "P", "P", "W", "W", "P", "P", "P", "P", "W", "W", "P", "P"], "cartesian_positions_angstrom": [[0.656, 2.238, -15.714], [0.656, 7.375, -15.709], [2.315, 5.437, -15.469], [-1.019, 5.439, -15.465], [0.647, 9.082, -14.358], [0.648, 3.976, -14.327], [-1.451, 6.278, -13.133], [-0.55, 1.063, -13.112], [-1.44, 3.151, -12.331], [1.827, 3.26, -12.323], [-1.059, 5.217, -12.007], [2.345, 5.209, -11.976], [-1.653, 3.154, -10.355], [1.583, 3.212, -10.343], [-1.619, 5.144, -10.106], [1.638, 5.196, -10.103], [-0.036, 7.805, -9.386], [-0.016, 2.587, -9.381], [0.021, 5.831, -9.289], [0.04, 0.616, -9.266], [-0.008, 8.445, -7.522], [-0.007, 3.226, -7.518], [0.006, 5.202, -7.399], [0.008, 10.422, -7.388], [1.625, 5.851, -6.52], [-1.611, 5.852, -6.517], [1.614, 7.831, -6.552], [-1.626, 7.831, -6.55], [1.619, 5.223, -4.642], [1.619, 3.243, -4.691], [-1.619, 5.222, -4.64], [-1.62, 3.242, -4.691], [0.0, 2.62, -3.74], [0.0, 0.64, -3.74], [0.0, 7.846, -3.74], [0.0, 5.866, -3.74], [0.0, 0.008, -1.87], [0.0, 8.479, -1.87], [0.0, 5.233, -1.87], [0.0, 3.253, -1.87], [1.619, 2.62, -0.935], [-1.619, 5.866, -0.935], [-1.619, 2.62, -0.935], [1.619, 5.866, -0.935], [-1.619, 5.233, 0.935], [-1.619, 3.253, 0.935], [1.619, 5.233, 0.935], [1.619, 3.253, 0.935], [0.0, 7.846, 1.87], [0.0, 5.866, 1.87], [0.0, 2.62, 1.87], [0.0, 0.64, 1.87], [0.0, 5.233, 3.74], [0.0, 3.253, 3.74], [0.0, 0.008, 3.74], [0.0, 8.479, 3.74], [-1.619, 2.605, 4.62], [1.616, 5.853, 4.71], [1.621, 2.597, 4.611], [-1.623, 5.846, 4.715], [1.659, 3.249, 6.479], [-1.599, 3.24, 6.501], [1.604, 5.222, 6.578], [-1.657, 5.214, 6.585], [0.0, 7.777, 7.32], [0.018, 2.608, 7.319], [-0.037, 0.621, 7.544], [-0.034, 5.784, 7.557], [0.748, 2.606, 9.182], [0.58, 7.839, 9.214], [0.199, 0.661, 9.525], [0.175, 5.771, 9.533], [1.091, 3.686, 10.316], [0.192, 8.903, 10.338], [2.293, 6.599, 11.536], [-0.946, 6.476, 11.564], [0.625, 8.058, 12.669], [0.721, 2.83, 12.674], [-0.939, 4.77, 12.916], [2.3, 4.857, 12.921], [-0.936, 2.192, 14.443], [-0.94, 7.416, 14.466], [-2.551, 5.452, 14.729], [0.679, 5.457, 14.727], [-0.936, 3.873, 15.851], [2.3, 3.887, 15.855], [0.682, 1.262, 17.038], [0.68, 6.503, 17.034], [-0.931, 2.839, 18.162], [-0.941, 8.069, 18.164], [0.678, 4.804, 18.425], [-2.557, 4.804, 18.448]]}, "structure_relaxed_in_r2scan": {"lattice_angstrom": [[3.239, 5.226, 0.0], [-3.239, 5.226, 0.0], [-3.207, 0.004, 35.713]], "species": ["P", "P", "W", "W", "P", "P", "P", "P", "Zn", "Zn", "O", "O", "O", "O", "Zn", "Zn", "Zn", "Zn", "O", "O", "O", "O", "Zn", "Zn", "O", "O", "Zn", "Zn", "Zn", "O", "Zn", "O", "Zn", "O", "Zn", "O", "Zn", "O", "Zn", "O", "Zn", "O", "Zn", "O", "Zn", "O", "Zn", "O", "Zn", "O", "Zn", "O", "Zn", "O", "Zn", "O", "Zn", "O", "Zn", "O", "O", "O", "Zn", "Zn", "Zn", "Zn", "O", "O", "O", "O", "Zn", "Zn", "P", "P", "P", "P", "W", "W", "P", "P", "P", "P", "W", "W", "P", "P", "P", "P", "W", "W", "P", "P"], "cartesian_positions_angstrom": [[0.618, 2.225, -15.726], [0.62, 7.388, -15.734], [2.269, 5.41, -15.478], [-1.043, 5.417, -15.483], [0.616, 9.061, -14.37], [0.609, 3.94, -14.317], [-1.48, 6.32, -13.153], [-0.567, 1.094, -13.138], [-1.398, 3.193, -12.358], [1.884, 3.28, -12.325], [-1.097, 5.251, -12.015], [2.345, 5.239, -11.981], [-1.643, 3.192, -10.34], [1.597, 3.266, -10.315], [-1.632, 5.185, -10.142], [1.632, 5.256, -10.148], [-0.03, 7.842, -9.395], [-0.007, 2.623, -9.394], [0.017, 5.867, -9.293], [0.038, 0.654, -9.26], [-0.002, 8.465, -7.498], [-0.004, 3.247, -7.497], [0.009, 5.222, -7.43], [0.01, 10.441, -7.414], [1.627, 5.864, -6.517], [-1.607, 5.865, -6.514], [1.619, 7.842, -6.557], [-1.624, 7.843, -6.557], [1.619, 5.226, -4.657], [1.619, 3.247, -4.678], [-1.618, 5.225, -4.656], [-1.62, 3.247, -4.678], [0.0, 2.62, -3.74], [0.0, 0.64, -3.74], [0.0, 7.846, -3.74], [0.0, 5.866, -3.74], [0.0, 0.008, -1.87], [0.0, 8.479, -1.87], [0.0, 5.233, -1.87], [0.0, 3.253, -1.87], [1.619, 2.62, -0.935], [-1.619, 5.866, -0.935], [-1.619, 2.62, -0.935], [1.619, 5.866, -0.935], [-1.619, 5.233, 0.935], [-1.619, 3.253, 0.935], [1.619, 5.233, 0.935], [1.619, 3.253, 0.935], [0.0, 7.846, 1.87], [0.0, 5.866, 1.87], [0.0, 2.62, 1.87], [0.0, 0.64, 1.87], [0.0, 5.233, 3.74], [0.0, 3.253, 3.74], [0.0, 0.008, 3.74], [0.0, 8.479, 3.74], [-1.618, 2.609, 4.645], [1.616, 5.859, 4.688], [1.62, 2.6, 4.632], [-1.621, 5.85, 4.692], [1.655, 3.272, 6.473], [-1.605, 3.258, 6.504], [1.612, 5.242, 6.588], [-1.65, 5.233, 6.592], [-0.016, 7.803, 7.353], [0.009, 2.652, 7.362], [-0.023, 0.659, 7.514], [-0.024, 5.807, 7.54], [0.752, 2.626, 9.185], [0.55, 7.862, 9.217], [0.274, 0.668, 9.522], [0.233, 5.804, 9.557], [1.079, 3.709, 10.34], [0.169, 8.934, 10.353], [2.258, 6.557, 11.521], [-0.973, 6.452, 11.574], [0.607, 8.034, 12.686], [0.679, 2.8, 12.681], [-0.969, 4.779, 12.937], [2.267, 4.842, 12.929], [-0.969, 2.193, 14.449], [-0.972, 7.415, 14.475], [-2.586, 5.425, 14.736], [0.646, 5.426, 14.734], [-0.968, 3.852, 15.875], [2.268, 3.863, 15.883], [0.652, 1.239, 17.041], [0.648, 6.475, 17.034], [-0.966, 2.812, 18.181], [-0.972, 8.039, 18.182], [0.648, 4.802, 18.442], [-2.587, 4.806, 18.467]]}}], "notes_on_the_results": {"notes": ["at electron barriers under 0.37 eV the Fermi level is inside r²SCAN's own conduction band, whose electrons may hold the barrier up", "the search could add or remove atoms at the chemical potentials given, as if from a reservoir, and the interface energy includes what that gained; had the two crystals been their only source, with pure elements left over, the same cells would give 1.28 J/m², or less if those elements reacted in turn"]}, "run_times": ["structure search with the learned potential PET-MAD, 2 runs (92 to 98 atoms): 300 to 500 s each on 16 vCPUs (AMD EPYC, Intel Xeon).", "r²SCAN relaxation in our DFT code, 2 runs (92 to 98 atoms): 68 to 94 s each on 16 vCPUs (Intel Xeon).", "r²SCAN single point in our DFT code (98 atoms): 480 s on 16 vCPUs (Intel Xeon).", "r²SCAN single point in our DFT code (92 atoms): 104 s on 16 vCPUs (Intel Xeon)."]}